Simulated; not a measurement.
{"formula": "Sc6FeGa2", "space_group": "P-62m", "property": "surface energy and work function", "of": {"face": "(1 1 -2 0)", "terminations": ["2 Sc, with FeGa2 at 0.95 Å beneath it as cut", "Sc, with 2 Sc at 0.34 Å beneath it as cut"]}, "method": {"name": "r²SCAN on a slab", "program": "dft", "known_error": "In our r²SCAN tests on four faces of Fe and Ni, work functions were 0.25 to 1.0 eV too low, and Fe's mean surface energy matched measurement; other magnets' are untested."}, "notes": ["The slab was started in the crystal's magnetic order, and no other was tried at the face.", "The surface stress is rough: in our test on one face of a metal, it went from 0.8 to 1.9 N/m with the mesh and the thickness.", "The moments are sizes, for each element's outermost atoms, however deep those lie. Each is within a sphere whose radius is about 0.4 of its atom's shortest bond, so a change in that bond at the face changes the value by that alone.", "The cut breaks 20.8 Sc–Sc (3.25 Å), 16.6 Sc–Ga (2.96 Å) and 2.1 Sc–Fe (3.10 Å) bonds per nm², for the two new faces together.", "The slab's two sides differ, so its energy and stress are their means, and any pair of numbers is in the order of the terminations.", "The slab is bare and stoichiometric. A learned potential (PET-OMat) chose its cut and starting positions, from which r²SCAN relaxed it, with its middle held. A reconstruction may have been missed, and no other thickness was tried.", "The remaining notes are on the crystal's structure and ground state.", "r²SCAN puts the magnetic metals Cr, Fe and Co too low in energy beside many of their compounds, so one that has been made can seem unstable, most of all where that element is among its competing phases.", "r²SCAN can give a metal moments that are too large, or that the real one lacks, and can choose the wrong order."], "structure": {"cell": {"a": 7.707, "c": 3.607}, "sites": [["Sc", "3f", 0.4027, 0, 0], ["Sc", "3g", 0.7542, 0, 0.5], ["Fe", "1a", 0, 0, 0], ["Ga", "2d", "1/3", "2/3", 0.5]], "relaxed_in": "r²SCAN", "starting_structure": "a calculated one from the Alexandria database", "slab": {"atoms": 27, "thickness_A": 11.6, "surface_cell": {"a": 3.61, "b": 13.35, "gamma": 90.0}}}, "values": {"mean_surface_energy_J_per_m2": 1.27, "work_function_eV": [3.24, 3.26], "mean_tensile_surface_stress_averaged_over_directions_N_per_m": 1.5, "outer_atoms_move_out_from_slab_middle_A": [{"Sc": 0.0}, {"Sc": 0.1}], "moment_within_spheres_of_topmost_atoms_μB": [{"Fe": 1.94}, {"Fe": 2.0}], "their_moment_within_spheres_in_the_crystal_μB": [{"Fe": 2.18}, {"Fe": 2.18}]}, "ground_state": {"method": "r²SCAN", "program": "dft", "energy_above_hull_meV_per_atom": 40, "magnetic_order": "ferrimagnetic"}, "run_times": {"this_property": ["The learned potential PET-OMat, first guess at the structure, which DFT may not use (9 atoms): 12 s on 4 vCPUs (Intel Xeon).", "The learned potential PET-OMat, screening and relaxations of candidate slabs, 3 runs (at most 96 atoms): from 31 s (1 face) to 4.4 min (9 faces) on 16 vCPUs, summing to 6.0 min.", "r²SCAN relaxation in a fixed cell, 3 runs (spin-polarised, cell with vacuum): from 37 s (18 atoms, 50 k-points, 4 steps) to 70 s (27 atoms, 30 k-points, 5 steps) on 16 vCPUs (AMD EPYC), summing to 2.6 min.", "r²SCAN single point, 6 runs (spin-polarised): from 19 s (9 atoms, 1,152 k-points) to 2.8 min (18 atoms, 120 k-points, cell with vacuum) on 16 vCPUs, summing to 11 min.", "Together these used 5.2 vCPU-hours.", "These runs were for 3 cuts of its faces together."]}}